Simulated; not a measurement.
{"capacitor": "A film of polar (Pca2₁) Hf₀.₅Zr₀.₅O₂ (001), 8 cation planes thick, at the polar bulk's lattice, on Ti-ended TiN(111) and under Ta(110)", "model": "It's a periodic stack at 0 K, which starts as one domain with abrupt, coherent interfaces, though the search may move their outermost anions. The two electrodes' slabs touch across the cell's boundary, which shorts the capacitor. The cell's area is 79.2 Å², each plane has 6 of the film's cations, and the electrodes are strained onto it. The alloy is one ordered arrangement, with the same composition in every layer, so its gap can differ from a random alloy's. Unless a change is named, the film starts stoichiometric, with each face ending in half of a plane of O, one for each outermost cation. Polarisation is counted from the cubic fluorite's, with every O kept between its two planes of cations.", "method": "Plane-wave PAW DFT in VASP 6.6.1 at 520 eV, with 2 irreducible k-points, Gaussian smearing of 0.15 eV and no spin. For each face the learned potential PET-MAD proposed structures, from a basin-hopping search of the registry and the outermost atoms' places, at one orientation of the electrode. Where it found several low ones, they were ranked by three DFT steps each, in a film of 6 cation planes whose middle was held as in the bulk. PET-MAD alone chose the two electrodes' registry on each other. The whole stack's atoms and its third cell vector were then relaxed in r²SCAN+rVV10, with PET-MAD proposing the steps. Every other method is a single point on that structure. A barrier is the distance from the Fermi level to the film's band edge, extrapolated to its outermost cations along the straight line of the electrostatic potential at its middle's atoms, whose slope is the field. In a polar (001) fluorite that line is fitted with a tail from each face, which falls to 31% a plane, so its field is the one that the middle would have without the faces' distortions. r²SCAN+rVV10's edges are those of a crystal that repeats the film's middle, on a Γ-centred mesh and without spin–orbit coupling. Each other method's edges are those, moved by its difference from r²SCAN+rVV10 in the bulk. r²SCAN+rVV10, PBEsol, LDA and RPBE, whose gaps are too small, are each self-consistent in the whole stack, as is TASK, whose gap is wider. The values with HSE06's edges keep r²SCAN+rVV10's potential and Fermi level in the stack. The polarisation is the Berry phase of the crystal that repeats the middle, and the displacement field adds the electrons' response to the film's field, by PBEsol's optical permittivity. A layer's offset is null where it lacks a fifth or more of the bulk's anions. A contact is a pair within 1.2 times the sum of its covalent radii, and isn't a bond where anions lie between two metals.", "known_errors": "These ideal interfaces miss our marks against measured ones, which are rough, oxidised and full of defects. Our 52 barriers with HSE06's edges are a mean of 0.6 eV (28%) off, counting three that we couldn't calculate as wholly wrong, and their changes between electrodes 0.47 eV (94%), with 71% of signs right. In GaN the Fermi level always came out too near the valence band, by up to 1.2 eV. In our own tests, HSE06 in the whole stack differed from its edges alone by a mean of 0.15 eV, and by up to 0.7 (25%). An electrode twice as thick moved two stacks' barriers by up to 0.07 eV (3%), and Quantum ESPRESSO matched VASP's PBEsol barriers to a mean of 0.01 eV (under 1%). The barriers' changes on switching also miss our mark. Eight are a mean of 0.7 eV (130%) from measured ones, which is worse than guessing no change. SrRuO₃'s screening length on BaTiO₃ is 2.1 and 3.4 times two measured ones. An electrode twice as thick moved two stacks' changes by 0.05 eV (14 and 10%). The four built-in voltages that we checked against measurements were a mean of 1.3 V (about 190%) off, and two had the wrong sign. These energies have no measured values to be checked against. Faces of nearly the same energy can have very different barriers, and the search can miss a lower one. Between HfO₂, Hf₀.₅Zr₀.₅O₂ and ZrO₂ on one electrode, beyond the usual shift between those films, 30% of the barriers differed by over 0.25 eV (14% of their mean), and the worst by 2.5 eV, which can reverse the change on switching. So such a difference may come from the face that was found, and not from the film or electrode.", "numerical_checks": {"polarised_upwards": "The relaxation took 9 DFT points, and left a largest force of 0.023 eV/Å. With the faces' tails fitted, r²SCAN+rVV10's voltage across the film, as the top's barrier less the bottom's, is 0.71 V, where a plain line gives 0.49. A single point with spin ended with moments of up to 0.29 µB, on Ti, and an energy 0.064 eV a cell lower. A finer k-mesh moves PBEsol's barriers by up to 0.007 eV (0.2% of its gap), and the voltage across the film from 0.655 to 0.662 V (by 1%). Spin moves r²SCAN+rVV10's barriers by up to 0.023 eV (0.5% of its gap), and the voltage across the film from 0.714 to 0.731 V (by 2%).", "polarised_downwards": "The relaxation took 11 DFT points, and left a largest force of 0.028 eV/Å. With the faces' tails fitted, r²SCAN+rVV10's voltage across the film, as the top's barrier less the bottom's, is 0.65 V, where a plain line gives 0.46. A single point with spin, repeated with a tighter tolerance as it hadn't settled, ended with moments of up to 0.27 µB, on Ti, and an energy 0.054 eV a cell lower. A finer k-mesh moves PBEsol's barriers by up to 0.039 eV (1.0% of its gap), and the voltage across the film from 0.539 to 0.582 V (by 8%). Spin moves r²SCAN+rVV10's barriers by up to 0.013 eV (0.3% of its gap), and the voltage across the film from 0.649 to 0.658 V (by 1%)."}, "the_film's_bulk": {"lattice": "stress-free", "atoms_in_its_cell": 12, "that_cell's_r²SCAN+rVV10_edges_A": [5.245, 5.035, 5.057], "angles_deg": [90.0, 90.0, 90.0], "gaps_eV": {"r²SCAN+rVV10": 4.59, "PBEsol": 4.03, "LDA": 3.97, "RPBE": 4.14, "TASK": 5.33, "HSE06": 5.75}, "the_polar_phase's_r²SCAN+rVV10_polarisation_across_the_film_uC_per_cm2": 54.7, "its_PBEsol_optical_permittivity": 5.22}, "the_bottom_electrode": {"crystal": "rock-salt TiN", "face": "Ti-ended TiN(111)", "r²SCAN+rVV10_bulk_a_b_c_A": [4.222, 4.222, 4.222], "principal_strains_to_fit_the_film_percent": [1.4, 1.2], "atomic_planes": 7, "atoms_in_its_first_plane": {"Ti": 10}}, "the_top_electrode": {"crystal": "bcc Ta", "face": "Ta(110)", "r²SCAN+rVV10_bulk_a_b_c_A": [3.295, 3.295, 3.295], "principal_strains_to_fit_the_film_percent": [-2.2, -4.0], "atomic_planes": 5, "atoms_in_its_first_plane": {"Ta": 11}}, "on_switching": {"about": "Each polarity has its own lowest interfaces, so these include any change in their bonding or registry, which a real electrode may not follow. The effective screening length is ε₀ times the barrier's change over the displacement field's, and is negative where that bonding outweighs the imperfect screening.", "the_bottom_electrode": {"electron_barrier_with_the_polarisation_pointing_away_less_towards_it_eV": {"r²SCAN+rVV10": 0.6, "PBEsol": 0.49, "LDA": 0.48, "RPBE": 0.54, "TASK": 0.73, "the_methods_agree_in_sign": "yes", "PBEsol_on_a_finer_k-mesh": 0.5, "r²SCAN+rVV10_with_spin": 0.59}, "r²SCAN+rVV10_effective_screening_length_A": 0.049}, "the_top_electrode": {"electron_barrier_with_the_polarisation_pointing_away_less_towards_it_eV": {"r²SCAN+rVV10": -0.67, "PBEsol": -0.61, "LDA": -0.57, "RPBE": -0.61, "TASK": -0.75, "the_methods_agree_in_sign": "yes", "PBEsol_on_a_finer_k-mesh": -0.58, "r²SCAN+rVV10_with_spin": -0.67}, "r²SCAN+rVV10_effective_screening_length_A": -0.054}, "built-in_voltage_as_the_top's_electron_barrier_less_the_bottom's_interpolated_to_no_displacement_field_V": {"r²SCAN+rVV10": 0.68, "PBEsol": 0.59, "LDA": 0.58, "RPBE": 0.62, "TASK": 0.75, "the_methods_agree_in_sign": "yes"}, "mean_of_the_two_electron_barriers_upwards_less_downwards_eV": {"r²SCAN+rVV10": 0.64, "PBEsol": 0.55, "LDA": 0.53, "RPBE": 0.58, "TASK": 0.74, "the_methods_agree_in_sign": "yes"}, "energy_polarised_upwards_less_downwards_J_per_m2": {"r²SCAN+rVV10": -0.27, "PBEsol": -0.16, "LDA": -0.04, "RPBE": -0.41, "the_methods_agree_in_sign": "yes", "PBEsol_on_a_finer_k-mesh": -0.15, "r²SCAN+rVV10_with_spin": -0.27}, "r²SCAN+rVV10_voltage_on_the_top_electrode_that_would_make_both_equally_stable_to_first_order_V": 0.25}, "polarised_upwards": {"outcome": "It stays polar, with 111% of the bulk's polarisation across its middle.", "between_the_outermost_cation_planes_A": 17.57, "barriers_at_the_bottom_and_top_eV": {"HSE06's edges on r²SCAN+rVV10's line-up": {"for_electrons": [1.42, 2.14], "for_holes": [4.36, 3.65]}, "r²SCAN+rVV10": {"for_electrons": [1.0, 1.72], "for_holes": [3.63, 2.91]}, "PBEsol": {"for_electrons": [0.81, 1.47], "for_holes": [3.25, 2.59]}, "LDA": {"for_electrons": [0.78, 1.41], "for_holes": [3.22, 2.59]}, "RPBE": {"for_electrons": [0.87, 1.53], "for_holes": [3.3, 2.64]}, "TASK": {"for_electrons": [1.25, 2.02], "for_holes": [4.11, 3.34]}, "PBEsol_on_a_finer_k-mesh": {"for_electrons": [0.81, 1.47], "for_holes": [3.25, 2.59]}, "r²SCAN+rVV10_with_spin": {"for_electrons": [0.98, 1.71], "for_holes": [3.65, 2.92]}}, "upward_field_in_the_film_MV_per_cm": {"r²SCAN+rVV10": 4.1, "PBEsol": 3.7, "LDA": 3.6, "RPBE": 3.7, "TASK": 4.4}, "r²SCAN+rVV10_in_the_middle": {"upward_polarisation_of_its_structure_at_no_field_uC_per_cm2": 60.6, "upward_displacement_field_uC_per_cm2": 62.4, "strain_across_the_film_percent": -0.3}, "r²SCAN+rVV10_cation_planes_from_the_bottom": {"height_A": [0.0, 2.49, 5.02, 7.54, 10.07, 12.58, 15.09, 17.57], "cations'_offset_above_their_layer's_anions_A": [null, 0.3, 0.31, 0.32, 0.32, 0.33, 0.33, null], "that_offset_in_the_bulk_A": [0.29, 0.29, 0.29, 0.29, 0.29, 0.29, 0.29, 0.29], "states_at_the_Fermi_level_per_eV_and_cation": [0.2, 0.0087, 0.00091, 8e-05, 8.5e-05, 0.0011, 0.013, 0.22], "cations'_mean_Bader_charge_e": [2.23, 2.66, 2.67, 2.67, 2.67, 2.67, 2.66, 2.21]}, "r²SCAN+rVV10_interfaces": {"bottom": {"outermost_cations_to_the_electrode's_first_plane_A": 2.8, "that_plane's_buckling_A": 0.15, "outermost_non-metals'_heights_beyond_those_cations_A": {"O": [1.41, 1.46, 1.52, 1.54, 1.69, 1.69]}, "contacts_from_the_film_to_the_electrode": [{"pair": "O–Ti", "per_nm2": 22.7, "shortest_and_mean_A": [2.08, 2.15]}, {"pair": "Zr–Ti", "per_nm2": 12.6, "shortest_and_mean_A": [2.93, 3.43]}, {"pair": "Hf–Ti", "per_nm2": 13.9, "shortest_and_mean_A": [2.95, 3.47]}], "Bader_charge_of_the_electrode's_nearer_half_e_per_nm2": 6.23, "outermost_non-metals'_mean_Bader_charges_e": {"O": -1.4}, "search": "PET-MAD relaxed 192 structures, and DFT tried 4. In J/m² over the chosen one they had 0.05, 0.00, 0.08, 0.08 in r²SCAN+rVV10, roughly, and -0.01, 0.00, 0.02, 0.09 on PET-MAD."}, "top": {"outermost_cations_to_the_electrode's_first_plane_A": 2.64, "that_plane's_buckling_A": 0.64, "outermost_non-metals'_heights_beyond_those_cations_A": {"O": [0.23, 0.28, 0.43, 0.44, 0.56, 1.08]}, "contacts_from_the_film_to_the_electrode": [{"pair": "O–Ta", "per_nm2": 8.8, "shortest_and_mean_A": [2.02, 2.08]}, {"pair": "Zr–Ta", "per_nm2": 17.7, "shortest_and_mean_A": [2.92, 3.41]}, {"pair": "Hf–Ta", "per_nm2": 18.9, "shortest_and_mean_A": [2.96, 3.51]}], "Bader_charge_of_the_electrode's_nearer_half_e_per_nm2": 0.94, "outermost_non-metals'_mean_Bader_charges_e": {"O": -1.33}, "search": "PET-MAD relaxed 192 structures, and DFT tried 4. In J/m² over the chosen one they had 0.00, 0.05, 0.07, 0.02 in r²SCAN+rVV10, roughly, and 0.00, 0.05, 0.05, 0.06 on PET-MAD."}}, "r²SCAN+rVV10_structure": {"formula": "O96Hf24Zr24Ta55Ti40N30", "cell_A": [[5.245, 0.0, 0.0], [0.005, 15.105, 0.0], [0.788, 1.76, 42.218]], "only_these_atoms_are_printed": "those from 0.7 Å inside the outermost cations' planes to 3.7 Å outside", "atoms_x_y_z_A": "Ti 3.39 11.97 -2.88; Ti 0.79 10.45 -2.86; Ti 0.72 13.50 -2.84; Ti 0.75 4.46 -2.81; Ti 3.40 2.86 -2.80; Ti 3.25 14.99 -2.79; Ti 0.66 1.40 -2.78; Ti 3.31 8.98 -2.76; Ti 3.36 5.92 -2.74; Ti 0.75 7.43 -2.72; O 4.31 10.53 -1.69; O 1.69 12.01 -1.69; O 4.21 1.28 -1.54; O 1.43 14.94 -1.52; O 4.10 13.53 -1.46; O 1.44 9.04 -1.41; Hf 5.09 15.00 -0.06; Zr 2.51 7.53 -0.03; Zr 2.54 2.44 -0.02; Hf 5.17 4.94 -0.01; Hf 5.20 9.90 0.05; Zr 2.57 12.56 0.08; O 3.46 5.88 0.63; O 0.80 1.49 0.69; Hf 0.17 2.52 17.52; Hf 0.23 7.53 17.52; Zr 2.77 9.92 17.57; Zr 2.79 15.07 17.58; Hf 0.10 12.51 17.59; Zr 2.81 4.68 17.64; O 2.18 1.95 17.80; O 4.80 0.61 17.85; O 0.80 10.64 18.00; O 3.40 11.80 18.01; O 4.19 6.10 18.13; O 1.57 6.24 18.65; Ta 2.19 2.16 19.88; Ta 5.00 0.60 19.90; Ta 0.77 10.36 20.00; Ta 3.21 11.87 20.02; Ta 4.06 6.27 20.15; Ta 1.27 7.64 20.29; Ta 1.65 4.86 20.31; Ta 4.59 3.41 20.32; Ta 3.60 9.06 20.41; Ta 2.60 14.59 20.48; Ta 0.39 13.05 20.52"}}, "polarised_downwards": {"outcome": "It stays polar, with 89% of the bulk's polarisation across its middle, though at a face it became distorted.", "between_the_outermost_cation_planes_A": 17.46, "barriers_at_the_bottom_and_top_eV": {"HSE06's edges on r²SCAN+rVV10's line-up": {"for_electrons": [0.82, 1.47], "for_holes": [4.91, 4.26]}, "r²SCAN+rVV10": {"for_electrons": [0.4, 1.05], "for_holes": [4.18, 3.53]}, "PBEsol": {"for_electrons": [0.32, 0.86], "for_holes": [3.69, 3.15]}, "LDA": {"for_electrons": [0.3, 0.85], "for_holes": [3.65, 3.11]}, "RPBE": {"for_electrons": [0.33, 0.92], "for_holes": [3.79, 3.2]}, "TASK": {"for_electrons": [0.52, 1.26], "for_holes": [4.78, 4.04]}, "PBEsol_on_a_finer_k-mesh": {"for_electrons": [0.31, 0.9], "for_holes": [3.69, 3.11]}, "r²SCAN+rVV10_with_spin": {"for_electrons": [0.38, 1.04], "for_holes": [4.19, 3.53]}}, "upward_field_in_the_film_MV_per_cm": {"r²SCAN+rVV10": 3.7, "PBEsol": 3.1, "LDA": 3.1, "RPBE": 3.4, "TASK": 4.2}, "r²SCAN+rVV10_in_the_middle": {"upward_polarisation_of_its_structure_at_no_field_uC_per_cm2": -48.7, "upward_displacement_field_uC_per_cm2": -46.9, "strain_across_the_film_percent": 0.2}, "r²SCAN+rVV10_cation_planes_from_the_bottom": {"height_A": [0.0, 2.31, 4.82, 7.36, 9.89, 12.43, 14.96, 17.46], "cations'_offset_above_their_layer's_anions_A": [null, -0.17, -0.26, -0.26, -0.26, -0.26, -0.25, null], "that_offset_in_the_bulk_A": [-0.29, -0.29, -0.29, -0.29, -0.29, -0.29, -0.29, -0.29], "states_at_the_Fermi_level_per_eV_and_cation": [0.33, 0.058, 0.014, 0.001, 0.00026, 0.0012, 0.014, 0.18], "nearest_phase_of_each_pair_of_neighbouring_layers": ["distorted", "polar downwards", "polar downwards", "polar downwards", "polar downwards", "polar downwards", "polar downwards"], "cations'_mean_Bader_charge_e": [1.96, 2.54, 2.64, 2.67, 2.67, 2.67, 2.67, 2.34]}, "r²SCAN+rVV10_interfaces": {"bottom": {"outermost_cations_to_the_electrode's_first_plane_A": 2.63, "that_plane's_buckling_A": 0.19, "outermost_non-metals'_heights_beyond_those_cations_A": {"O": [1.26, 1.27, 1.27, 1.28, 1.44, 1.54]}, "contacts_from_the_film_to_the_electrode": [{"pair": "O–Ti", "per_nm2": 22.7, "shortest_and_mean_A": [2.09, 2.18]}, {"pair": "Hf–Ti", "per_nm2": 12.6, "shortest_and_mean_A": [2.87, 3.27]}, {"pair": "Zr–Ti", "per_nm2": 13.9, "shortest_and_mean_A": [2.88, 3.37]}], "the_film_is_reconstructed_here": "Its atoms under the outermost cations lie up to 0.9 Å from the bulk's sites.", "Bader_charge_of_the_electrode's_nearer_half_e_per_nm2": 5.92, "outermost_non-metals'_mean_Bader_charges_e": {"O": -1.42}, "search": "PET-MAD relaxed 192 structures, and DFT tried 4. In J/m² over the chosen one they had 0.00, 0.08, 0.08, 0.11 in r²SCAN+rVV10, roughly, and 0.00, 0.01, 0.04, 0.08 on PET-MAD."}, "top": {"outermost_cations_to_the_electrode's_first_plane_A": 2.84, "that_plane's_buckling_A": 0.23, "outermost_non-metals'_heights_beyond_those_cations_A": {"O": [1.33, 1.33, 1.35, 1.38, 1.55, 1.6]}, "contacts_from_the_film_to_the_electrode": [{"pair": "O–Ta", "per_nm2": 22.7, "shortest_and_mean_A": [2.09, 2.22]}, {"pair": "Hf–Ta", "per_nm2": 17.7, "shortest_and_mean_A": [2.9, 3.63]}, {"pair": "Zr–Ta", "per_nm2": 12.6, "shortest_and_mean_A": [3.07, 3.37]}], "Bader_charge_of_the_electrode's_nearer_half_e_per_nm2": 4.69, "outermost_non-metals'_mean_Bader_charges_e": {"O": -1.36}, "search": "PET-MAD relaxed 192 structures, and DFT tried 4. In J/m² over the chosen one they had 0.02, 0.00, 0.09, 0.00 in r²SCAN+rVV10, roughly, and -0.00, 0.00, 0.01, 0.02 on PET-MAD."}}, "r²SCAN+rVV10_structure": {"formula": "O96Hf24Zr24Ti40N30Ta55", "cell_A": [[5.245, 0.0, 0.0], [0.005, 15.105, 0.0], [-1.718, -1.206, 42.077]], "only_these_atoms_are_printed": "those from 0.7 Å inside the outermost cations' planes to 3.7 Å outside", "atoms_x_y_z_A": "N 2.86 7.50 -3.70; N 0.20 9.02 -3.70; Ti 3.74 15.09 -2.73; Ti 1.07 1.49 -2.70; Ti 1.10 13.57 -2.67; Ti 1.10 7.53 -2.66; Ti 3.63 3.01 -2.66; Ti 3.74 5.95 -2.64; Ti 1.02 4.53 -2.60; Ti 3.61 12.05 -2.58; Ti 3.70 9.00 -2.58; Ti 1.06 10.54 -2.53; O 1.97 15.09 -1.54; O 4.55 1.49 -1.44; O 4.45 13.76 -1.28; O 1.90 12.07 -1.27; O 1.87 3.08 -1.27; O 4.52 4.33 -1.26; Zr 2.72 4.98 -0.13; Hf 0.18 12.41 -0.03; Zr 2.72 10.07 -0.03; Hf 0.19 2.73 -0.01; Hf 0.08 7.70 0.02; Zr 3.06 15.00 0.18; Hf 0.18 0.02 17.34; Hf 0.08 5.06 17.44; Zr 2.81 12.48 17.45; Zr 2.79 7.52 17.45; Zr 2.69 2.45 17.50; Hf 0.21 10.11 17.55; O 1.47 0.98 18.78; O 1.96 10.75 18.79; O 4.53 11.89 18.81; O 3.97 6.27 18.83; O 4.31 14.73 19.01; O 1.81 13.39 19.05; Ta 0.38 2.47 20.16; Ta 4.52 7.88 20.25; Ta 3.23 1.07 20.26; Ta 2.20 6.46 20.28; Ta 3.86 10.50 20.28; Ta 1.60 9.11 20.28; Ta 2.75 3.76 20.31; Ta 5.11 5.17 20.33; Ta 1.03 11.90 20.33; Ta 0.80 14.75 20.37; Ta 3.56 13.34 20.38"}}, "run_times": ["r²SCAN+rVV10 relaxation of the film's bulk crystal in VASP (12 atoms): 974 s on 32 vCPUs (AMD EPYC).", "r²SCAN+rVV10, PBEsol, LDA, RPBE, TASK band edges of the film's bulk crystal in VASP (12 atoms): 110 s on 32 vCPUs (AMD EPYC).", "HSE06 band edges of the film's bulk crystal in VASP (12 atoms): 2,856 s on 32 vCPUs (AMD EPYC).", "r²SCAN+rVV10 Berry phases and PBEsol optical permittivity of the film's bulk crystal in VASP (12 atoms): 1,084 s on 32 vCPUs (AMD EPYC).", "r²SCAN+rVV10 relaxation of an electrode's bulk crystal in VASP, 2 runs (2 to 8 atoms): 173 to 752 s each on 16 vCPUs (AMD EPYC).", "search for an interface's structure with the learned potential PET-MAD, 4 runs (127 to 142 atoms): 777 to 1,063 s each on 32 vCPUs (AMD EPYC).", "first relaxation of a capacitor with the learned potential PET-MAD, 16 runs (163 to 269 atoms): 15 to 47 s each on 8 vCPUs (AMD EPYC, Intel Xeon).", "r²SCAN+rVV10 relaxation of a capacitor in VASP, with steps from PET-MAD, 18 runs (163 to 269 atoms): 2,049 to 20,501 s each on 32 vCPUs (AMD EPYC, Intel Xeon).", "search for the contact between two electrodes with the learned potential PET-MAD (125 atoms): 78 s on 32 vCPUs (AMD EPYC).", "r²SCAN+rVV10 single point of a capacitor in VASP, with Bader charges by critic2, 2 runs (269 atoms): 6,255 to 7,231 s each on 32 vCPUs (AMD EPYC, Intel Xeon).", "PBEsol, LDA, RPBE single points of a capacitor in VASP, 2 runs (269 atoms): 8,856 to 19,926 s each on 32 vCPUs (AMD EPYC).", "PBEsol single point of a capacitor in VASP, 2 runs (269 atoms): 9,208 to 16,268 s each on 32 vCPUs (AMD EPYC).", "r²SCAN+rVV10 single point of a capacitor with spin in VASP, 2 runs (269 atoms): 16,110 to 20,796 s each on 32 vCPUs (AMD EPYC).", "TASK single point of a capacitor in VASP, 2 runs (269 atoms): 7,376 to 9,394 s each on 32 vCPUs (AMD EPYC).", "r²SCAN+rVV10 band edges and Berry phase of a crystal that repeats the film's middle in VASP, 2 runs (12 atoms): 93 to 98 s each on 32 vCPUs (AMD EPYC).", "tighter r²SCAN+rVV10 single point of a capacitor with spin in VASP (269 atoms): 14,858 s on 32 vCPUs (Intel Xeon)."]}